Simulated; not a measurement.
{"formula": "RePOCl8", "space_group": "Pnma", "property": "Bader charges", "method": {"name": "r²SCAN+rVV10, with Bader's analysis of the density", "program": "our DFT code", "known_error": "In our tests on over 100 crystals, our DFT code's and VASP's mean charges of an element differed by 0.01 e in the median, and by about 0.3 e at most, in perchlorates, where our DFT code's match a calculation with all the electrons."}, "notes": ["Sites are numbered by element in the order of the structure's list, and are given only where an element's atoms differ by 0.05 e or more.", "A Bader charge is not an oxidation state: in a salt it's usually smaller, and in an alloy it also counts how the atoms share the space.", "Our own script averages the atoms' charges, and gives any maximum of the density on a bond between two like atoms of a non-metal or metalloid to those atoms.", "The values leave out spin–orbit coupling.", "The remaining notes are on the crystal's structure and ground state.", "Without a U, the gap in r²SCAN+rVV10 of a compound with moments on an open d shell can be several times too narrow.", "The magnetic orders were compared without spin–orbit coupling, which is strong on Re, and can change which is lowest.", "r²SCAN+rVV10 can choose the wrong magnetic order, or give one to a crystal that really has none."], "caution": "The crystal's structure or ground state is in some doubt; see the notes after the results.", "values": {"mean_charges_e": {"Re": 2.07, "P": 3.25, "O": -1.44, "Cl": -0.49}, "charges_of_unlike_sites_e": {"Cl1": -0.48, "Cl2": -0.36, "Cl3": -0.52, "Cl4": -0.58, "Cl5": -0.57, "Cl6": -0.4}, "mean_basin_volumes_Å3": {"Re": 12.2, "P": 4.9, "O": 15.6, "Cl": 29.7}}, "structure": {"cell": {"a": 16.212, "b": 7.802, "c": 8.577}, "sites": [["Re", "4c", 0.149, 0.25, 0.0846], ["P", "4c", 0.0749, 0.25, 0.713], ["O", "4c", 0.0706, 0.25, 0.8864], ["Cl", "4c", 0.0306, 0.25, 0.2357], ["Cl", "4c", 0.23, 0.25, 0.293], ["Cl", "4c", 0.2635, 0.25, 0.915], ["Cl", "4c", 0.4621, 0.25, 0.8701], ["Cl", "8d", 0.1317, 0.0482, 0.6264], ["Cl", "8d", 0.1392, 0.5382, 0.0536]], "relaxed_in": "r²SCAN+rVV10", "starting_structure": "a measured one from the Crystallography Open Database"}, "ground_state": {"method": "r²SCAN+rVV10", "program": "our DFT code", "energy_above_hull_meV_per_atom": 0, "magnetic_order": "ferromagnetic", "kind_of_order_is_decided_in_this_method": false}, "notes_on_the_results": {"notes": ["The remaining notes are on the crystal's structure and ground state.", "The magnetic order is undecided, since the lowest states are too close to rank with confidence.", "The ground state's band edges weren't searched for again with spin–orbit coupling, so its gap with that may be too wide."]}, "run_times": {"this_property": ["Our DFT code, r²SCAN+rVV10 single point with Bader charges (44 atoms, 48 k-points, spin-polarised): 2.4 min on 16 vCPUs (Intel Xeon)."]}}